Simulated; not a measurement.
{"formula": "Y4Al2S", "space_group": "C2/m", "property": "relaxed structure and formation energy", "method": {"name": "r²SCAN", "program": "dft", "known_error": "On alloys and other crystals with few anions or none in our tests, it missed measured formation enthalpies by 0.05 eV per atom and volumes by 1.5% on average. Its competing phases and elements may have used any of our builds. Put on one zero, their energies agreed within 0.13 meV per atom in nine of ten, but about one magnetic run in fifty ended in another state."}, "notes": ["A learned potential took the relaxation's first steps, and DFT finished it. No distortion of lower symmetry was looked for, except any that an order of spins or orbitals brings, so the crystal may be unstable against one.", "The hull is built from a list of measured and predicted phases of these elements, in the same method. Most of those were relaxed by a learned potential and then loosely by DFT, which in a few left the potential's cell as it was.", "In our tests the cohesive energies of 22 transition metals missed by 0.4 eV per atom on average, and a compound carries its elements' errors in proportion.", "The states at the Fermi level are averaged over about 0.1 eV.", "A label such as Y1 counts that element's sites, in the structure's order.", "The formation energy is relative to hcp Y (ferromagnetic in r²SCAN, unlike the real metal; the moments lower that metal by about 40 meV per Y atom), fcc Al and orthorhombic S₈.", "Our list of phases has no other structure of this formula, so none was compared."], "caution": "Some of these results are doubtful; see the notes after them.", "values": {"formation_energy_eV_per_atom": -0.918, "energy_above_hull_meV_per_atom": 24, "cohesive_energy_eV_per_atom": 4.72, "band_gap_eV": 0.0, "states_at_fermi_level_per_eV_per_atom": 0.63, "unenhanced_sommerfeld_coefficient_mJ_per_K2_per_mol_of_atoms": 1.49, "density_g_per_cm3": 4.1, "volume_Å3_per_atom": 25.54, "magnetic_order": "antiferromagnetic", "kind_of_order_is_decided_in_this_method": true, "net_moment_μB_per_formula_unit": 0.0, "dimensions_of_bonding": 3, "is_polar": false, "nearest_neighbours_Å": {"Al–Al": 2.68, "Y–S": 2.7}, "neighbours": {"Y1": "1 S at 2.75 Å and 4 Al at 3.16 Å", "Y2": "2 S at 2.70 Å (94° apart), 3 Al (2 at 3.06 and 1 at 3.21 Å) and 5 Y (2 at 3.64, 1 at 3.69 and 2 at 3.76 Å)", "Al": "1 Al at 2.68 Å and 7 Y (2 at 3.06, 4 at 3.16 and 1 at 3.21 Å)", "S": "6 Y (4 at 2.70 and 2 at 2.75 Å) [SY₆ octahedron, angles 86 to 94°]"}, "lowest_mixture_of_other_formulas": [{"formula": "Y3Al2", "space_group": "I4/mcm", "share_of_atoms": 0.536, "formation_energy_eV_per_atom": -0.4, "structure_is_by_analogy": true}, {"formula": "Y6AlS4", "space_group": "Cmcm", "share_of_atoms": 0.393, "formation_energy_eV_per_atom": -1.766, "structure_is_from": "Alexandria"}, {"formula": "YAl", "space_group": "Pbcm", "share_of_atoms": 0.071, "formation_energy_eV_per_atom": -0.479, "structure_is_by_analogy": true}], "energy_above_that_mixture_meV_per_atom": 24}, "structure": {"cell": {"a": 12.761, "b": 3.927, "c": 8.752, "beta": 125.4}, "sites": [["Y", "4i", 0.0967, 0, 0.3737], ["Y", "4i", 0.331, 0, 0.9221], ["Al", "4i", 0.3874, 0, 0.3302], ["S", "2a", 0, 0, 0]], "relaxed_in": "r²SCAN", "before_relaxation": {"source": "a calculated one from the Alexandria database", "space_group": "C2/m", "cell": {"a": 12.263, "b": 4.029, "c": 8.747, "beta": 124.51}, "sites": [["Y", "4i", 0.0909, 0, 0.3652], ["Y", "4i", 0.3295, 0, 0.9237], ["Al", "4i", 0.3809, 0, 0.3381], ["S", "2a", 0, 0, 0]]}}, "notes_on_the_results": {"notes": ["The relaxed crystal is itself among the listed phases, one from Alexandria.", "Only some starts reach its moments, and DFT often gives such a metal moments that the real one lacks, so this one's may not be real."]}, "run_times": {"relaxation_and_ground_state": ["The learned potential PET-MAD, first guess at the structure, which DFT may not use (7 atoms): 13 s on 4 vCPUs (AMD EPYC).", "r²SCAN single point, 2 runs (7 atoms): 9 s (288 k-points, light settings) and 14 s (60 k-points, spin-polarised) on 4 vCPUs (AMD EPYC).", "r²SCAN single point, 12 runs: from 8 s (7 atoms, 540 k-points) to 59 s (14 atoms, 150 k-points, spin-polarised, light settings) on 16 vCPUs, summing to 4.0 min.", "r²SCAN relaxation, 6 runs: from 8 s (7 atoms, 240 k-points, 6 steps) to 50 s (14 atoms, 270 k-points, spin-polarised, 6 steps) on 16 vCPUs (AMD EPYC), summing to 2.5 min.", "r²SCAN single point with band energies (14 atoms, 270 k-points, bands at 195 k-points, spin-polarised): 62 s on 16 vCPUs (AMD EPYC).", "Together these used 2.1 vCPU-hours."]}}